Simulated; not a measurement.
{"formula": "DyCuGe", "space_group": "P6_3mc", "property": "sound speeds, the Debye temperature, and rough estimates of the thermal conductivity", "method": {"name": "Christoffel's equation for sound, starting from the crystal as relaxed in SCAN", "program": "VASP 6.6.1", "run_in": "SCAN", "by_quantity": ["Debye temperature, longitudinal speed of sound, transverse speed of sound: SCAN, from the elastic constants"], "in_general": "The elastic constants, from strained cells in the ground state's own method, give the speeds and the Debye temperature. Cahill's model gives the conductivity of a glass, and Slack's formula a rough one for the crystal, with no scattering calculated and the anharmonicity guessed from Poisson's ratio. In our test on 51 measured crystals, with r²SCAN's elastic constants, Slack's was typically off by a factor of 2.6, either way. The ground state's own program gives the stresses. Our own scripts fit the elastic constants to them, and apply the published formulas.", "caveats": ["Our PAW files hold the 4f electrons of Dy in the core, as those of a trivalent ion, so its 4f moments and levels are left out unless a method treats that shell by name."]}, "structure": {"cell": {"a": 4.188, "c": 7.194}, "sites": [["Dy", "2a", 0, 0, 0], ["Cu", "2b", "1/3", "2/3", 0.2178], ["Ge", "2b", "1/3", "2/3", 0.7734]], "relaxed_in": "SCAN", "starting_structure": "a calculated one from the Materials Project"}, "values": {"longitudinal_sound_speed_of_a_polycrystal_in_km/s": 4.5, "shear_sound_speed_of_a_polycrystal_in_km/s": 2.62, "Debye_mean_of_the_sound_speeds_in_km/s": 2.88, "highest_sound_speed_in_any_direction_in_km/s": 4.88, "lowest_sound_speed_in_any_direction_in_km/s": 2.03, "acoustic_impedance_of_a_polycrystal_in_MRayl": 40.9, "Debye_temperature_from_the_elastic_constants_in_K": 325, "least_lattice_thermal_conductivity_at_300_K_by_Cahill's_model_in_W/(m_K)": 0.73, "lattice_thermal_conductivity_at_300_K_by_Slack's_formula_in_W/(m_K)": null}, "notes_on_the_results": {"notes": ["Sound, from the elastic constants by VASP's SCAN: in a polycrystal 4.50 km/s lengthwise and 2.62 in shear, from a bulk modulus of 100 GPa, a shear modulus of 62.5 GPa and a density of 9.08 g/cm³. Its acoustic impedance is 40.9 MRayl.", "The three waves' speeds in km/s are 4.87, 2.94 and 2.81 along a; 3.39, 2.94 and 2.94 along c. Over all directions they range from 2.03 to 4.88.", "Debye temperature: 325 K, from a mean speed of 2.88 km/s, which is over the single crystal's directions and weights the slowest waves most.", "Cahill's model gives 0.73 W/(m K) at 300 K for the conductivity that its lattice would have as a glass, which is roughly the least that it could have.", "In SCAN it is a metal, whose electrons carry and scatter heat, so Slack's estimate is left out."]}, "run_times": {"this_calculation": ["The learned potential PET-OMat, finite-difference Hessian to precondition DFT's relaxation, 4 runs (6 atoms): 8 to 13 s each on 4 vCPUs (Intel Xeon), summing to 40 s.", "VASP, SCAN relaxation in a fixed cell for the elastic constants, 2 runs (6 atoms, 2,560 k-points): 13 min (3 steps) and 16 min (4 steps) on 16 vCPUs.", "VASP, SCAN relaxation in a fixed cell for the elastic constants, 2 runs (6 atoms, 2,560 k-points): 24 min (3 steps) and 25 min (4 steps) on 32 vCPUs (AMD EPYC).", "Together these used 34 vCPU-hours."]}}